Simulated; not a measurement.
{"material": "amorphous SiO₂/largely crystalline HfO₂ with an oxide layer of 75% Ac and 25% Ce", "family": "dipole layers between amorphous silica and largely crystalline hafnia", "design": {"dopant": "Ac", "codopant": "Ce", "share": 25}, "added_cations_1e14_per_cm2": {"Ac": 5.44, "Ce": 1.81}, "method": "Learned potentials made this structure. NEP89 quenched the two films, and PET-MAD relaxed them, and then, with every mass set to 25 u, melted the middle of the stack at 5000 K, held it at 3200 K for 4.5 ps, cooled it to 1400 K in 9 ps and then to 100 K, and relaxed it. r²SCAN at 500 eV (PAW, Γ point, dipole correction) then relaxed it for up to 12 steps, towards 0.12 eV/Å. Atoms tagged 0 stayed where the potentials put them, and those tagged 2 moved as one body. The undoped stacks' and crystalline oxides' values were calculated beforehand in the DFT code, with the same PAW files. A threshold shift is the vacuum step of a blank, which is the same stack with a layer of HfO₂, less this stack's.", "check_against_measurements": "This method missed its check: for six elements, differences between mean shifts were 0.32 V off, where 0.25 was allowed and predicting no change gives 0.44. That supports a large change's direction, and not its size. The other quantities are unchecked. No measured shift was compared for Ac. No measured shift was compared for Ce.", "limits": "There is no silicon channel, gate metal or fixed charge, and the layer was put at the interface by hand. The potentials have no explicit long-range electrostatics. PET-MAD's energies favour large dipoles more than r²SCAN's do, so it probably exaggerates differences between layers. The slab's free faces can set its gap. The melt's height is fixed by an assumed volume for each oxide, which the added thickness mostly repeats.", "note": "This is one small glass. Its step scatters from glass to glass by 0.6 to 1.2 V, depending on the layer, so only the mean of many is a prediction. A state's shares are as the DFT code divides it among the atoms, and another division would give other shares.", "zero_of_the_shifts": "The blank only adds HfO₂ to HfO₂, which should shift nothing, yet its vacuum step lies 0.26 ± 0.05 V from that of the stack with no layer, for an unknown cause. So the zero of these shifts is unsure by about that much, and those from the blank were mostly more negative than the measured ones.", "threshold_shift_of_all_cells_V": {"mean": -0.518, "standard_error": 0.067, "cells": 126, "mean_from_the_stack_with_no_layer": -0.249}, "r2SCAN": {"vacuum_step_hafnia_less_silica_eV": -0.918, "slab_gap_eV": 2.255, "highest_filled_state_shares": {"Si": 0.0, "O": 0.91, "Hf": 0.03, "Ac": 0.04, "Ce": 0.02}, "lowest_empty_state_shares": {"Si": 0.0, "O": 0.04, "Hf": 0.0, "Ac": 0.0, "Ce": 0.96}, "threshold_shift_V": -0.86, "largest_force_left_eV_per_angstrom": 0.28, "dopants": {"Ac": {"effective_coordination_number": 6.27, "oxygen_bond_angstrom": 2.552, "share_of_its_oxygens_on_Si": 0.34, "share_of_its_oxygens_on_Hf": 0.66}, "Ce": {"effective_coordination_number": 5.78, "oxygen_bond_angstrom": 2.257, "share_of_its_oxygens_on_Si": 0.08, "share_of_its_oxygens_on_Hf": 0.85}}, "Si_O_Si_bridges": 44, "oxygens_on_one_Si": 8, "O_O_bonds": 0}, "structure_from_the_learned_potentials": {"cell_angstrom": [10.5, 10.5, 30.0], "elements": "Si O O Si O O O O O O O O O O Si O O O O Si O Si O Si O O O Si O O Si O Si Si O O O O O Si O O Si Si Si Si Si O O O O O O Si Si O O O Si Si Si Si O O O O O O Si Si O O O O O Hf O O Hf Hf O O O Hf Hf O Hf O Hf O O Hf O O O O O O O O O O Hf Hf O Hf O Hf Hf Hf O O Hf O O O O O O O O Hf O O O O O O Hf O O Hf O Hf Hf O Hf O Hf Hf Hf O O O O O Ac O O Ac O O O O Ce Ac Ac O Ac Ac O O O Ce O", "tags": "011000001100101101111111010100100110011011101011111001101100001100000110122221121212221222111222221221211121111121112211121121211222111122212122111111111111111111111", "positions_angstrom": [[5.218, 5.362, 8.167], [0.584, 4.298, 9.689], [8.435, 3.815, 9.522], [4.324, 3.213, 6.278], [1.137, 1.319, 6.094], [6.629, 0.207, 6.296], [0.399, 10.289, 8.248], [4.559, 6.758, 7.608], [2.801, 2.104, 15.337], [1.926, 3.942, 13.442], [2.836, 3.386, 5.636], [2.194, 7.564, 6.824], [0.929, 8.038, 9.997], [7.838, 1.337, 8.414], [1.09, 2.783, 9.428], [9.589, 6.145, 10.291], [4.456, 1.588, 6.407], [9.255, 9.361, 10.181], [5.94, 6.717, 11.991], [0.752, 0.072, 13.155], [5.343, 5.447, 9.763], [4.468, 9.77, 9.574], [2.188, 2.352, 10.524], [7.364, 2.898, 12.227], [0.028, 6.51, 5.676], [9.637, 10.18, 12.845], [10.154, 7.907, 7.829], [0.327, 6.933, 11.016], [5.563, 3.87, 5.402], [4.366, 4.037, 7.701], [1.54, 2.678, 14.54], [4.326, 9.26, 6.455], [7.028, 4.199, 6.104], [9.629, 4.881, 9.274], [10.022, 7.744, 12.176], [3.38, 8.829, 8.82], [7.637, 2.713, 6.312], [5.523, 8.822, 10.379], [1.416, 0.169, 11.683], [1.472, 2.885, 6.372], [3.878, 4.999, 11.941], [7.556, 8.779, 12.108], [5.986, 8.375, 11.85], [0.607, 7.782, 6.506], [2.545, 5.344, 12.795], [0.201, 0.11, 6.627], [9.101, 9.033, 11.787], [6.269, 4.061, 11.822], [0.57, 1.579, 13.781], [1.561, 9.668, 14.168], [10.155, 7.069, 19.934], [1.792, 2.91, 7.964], [9.182, 0.542, 6.315], [5.372, 5.314, 11.358], [8.565, 2.181, 9.605], [9.522, 5.233, 7.725], [3.416, 1.471, 12.861], [0.463, 3.405, 15.485], [10.381, 8.952, 9.061], [7.81, 1.194, 6.812], [5.103, 0.162, 6.848], [3.623, 8.076, 7.394], [10.187, 1.925, 9.571], [7.78, 1.872, 11.0], [5.194, 0.178, 8.456], [0.514, 9.245, 5.791], [6.644, 5.122, 7.399], [0.252, 3.848, 5.899], [9.777, 5.136, 6.138], [2.742, 1.121, 11.458], [1.353, 5.966, 11.833], [8.309, 4.967, 5.416], [5.081, 0.166, 18.622], [5.182, 8.781, 22.773], [5.183, 6.062, 22.589], [1.685, 7.317, 24.171], [1.684, 6.063, 22.589], [4.56, 7.856, 15.571], [9.438, 7.148, 16.434], [5.18, 2.061, 24.162], [6.921, 10.24, 20.914], [3.43, 0.768, 24.527], [3.706, 2.396, 20.422], [6.931, 9.899, 23.059], [10.432, 4.654, 23.076], [1.679, 3.536, 22.78], [0.272, 8.901, 19.334], [6.928, 3.209, 24.596], [8.679, 2.062, 24.165], [8.682, 3.54, 22.784], [8.441, 4.635, 18.833], [6.522, 1.656, 17.728], [8.186, 0.507, 18.462], [6.931, 8.463, 24.593], [1.675, 0.813, 22.576], [8.686, 6.068, 22.595], [8.678, 0.814, 22.576], [1.684, 8.784, 22.772], [10.476, 4.787, 20.991], [10.429, 3.208, 24.598], [5.18, 0.811, 22.575], [9.612, 8.671, 17.738], [3.432, 4.651, 23.069], [1.848, 1.438, 20.248], [5.578, 5.399, 18.67], [5.481, 6.245, 20.467], [3.433, 8.465, 24.592], [1.499, 6.063, 20.421], [7.095, 4.84, 17.259], [2.795, 6.785, 16.003], [7.315, 7.221, 20.24], [3.489, 5.315, 20.694], [5.182, 7.315, 24.172], [7.381, 6.901, 17.073], [8.724, 7.174, 14.606], [2.024, 2.553, 18.57], [6.928, 0.767, 24.532], [3.435, 6.02, 24.544], [6.737, 2.13, 19.804], [9.12, 5.15, 16.418], [7.948, 2.674, 16.711], [3.433, 9.9, 23.055], [6.882, 4.83, 21.053], [10.334, 2.005, 20.106], [6.933, 6.02, 24.549], [3.452, 5.012, 16.513], [8.683, 8.786, 22.781], [2.028, 7.973, 19.95], [8.652, 5.726, 20.483], [5.182, 3.536, 22.777], [10.44, 6.021, 24.552], [1.678, 2.061, 24.164], [1.626, 5.211, 18.648], [5.182, 1.026, 20.551], [8.562, 1.038, 20.391], [5.471, 3.312, 17.335], [10.434, 9.902, 23.057], [10.427, 0.767, 24.532], [8.685, 7.318, 24.177], [3.41, 9.162, 18.996], [6.931, 4.654, 23.074], [4.866, 7.963, 19.553], [3.43, 3.209, 24.593], [10.437, 8.464, 24.591], [2.764, 8.402, 17.284], [9.969, 9.948, 20.778], [3.839, 10.184, 14.716], [5.236, 8.977, 13.117], [6.642, 2.028, 13.398], [7.015, 8.806, 18.529], [5.788, 1.082, 15.863], [0.784, 6.674, 15.843], [3.466, 10.294, 20.852], [8.667, 3.575, 12.85], [6.494, 7.432, 14.896], [8.058, 0.816, 14.882], [10.382, 3.486, 17.87], [3.778, 0.251, 10.608], [9.895, 5.09, 14.05], [4.889, 3.327, 14.854], [7.26, 9.274, 15.694], [1.648, 10.41, 18.973], [2.891, 6.333, 13.982], [3.598, 4.081, 18.576], [6.401, 5.141, 15.316]]}, "structure_after_r2SCAN": {"cell_angstrom": [10.5, 10.5, 30.0], "elements": "Si O O Si O O O O O O O O O O Si O O O O Si O Si O Si O O O Si O O Si O Si Si O O O O O Si O O Si Si Si Si Si O O O O O O Si Si O O O Si Si Si Si O O O O O O Si Si O O O O O Hf O O Hf Hf O O O Hf Hf O Hf O Hf O O Hf O O O O O O O O O O Hf Hf O Hf O Hf Hf Hf O O Hf O O O O O O O O Hf O O O O O O Hf O O Hf O Hf Hf O Hf O Hf Hf Hf O O O O O Ac O O Ac O O O O Ce Ac Ac O Ac Ac O O O Ce O", "tags": "011000001100101101111111010100100110011011101011111001101100001100000110122221121212221222111222221221211121111121112211121121211222111122212122111111111111111111111", "positions_angstrom": [[5.218, 5.362, 8.167], [0.524, 4.298, 9.667], [8.377, 3.831, 9.451], [4.324, 3.213, 6.278], [1.137, 1.319, 6.094], [6.629, 0.207, 6.296], [0.399, 10.289, 8.248], [4.559, 6.758, 7.608], [2.572, 2.333, 15.278], [1.762, 3.901, 13.264], [2.836, 3.386, 5.636], [2.194, 7.564, 6.824], [0.933, 8.089, 9.991], [7.838, 1.337, 8.414], [1.06, 2.796, 9.425], [9.512, 6.227, 10.172], [4.456, 1.588, 6.407], [9.249, 9.37, 10.16], [5.914, 6.762, 11.943], [0.627, 0.134, 13.216], [5.22, 5.419, 9.783], [4.434, 9.798, 9.568], [2.181, 2.387, 10.5], [7.445, 3.099, 12.222], [0.028, 6.51, 5.676], [9.559, 10.201, 12.811], [10.154, 7.907, 7.829], [0.261, 6.956, 10.926], [5.563, 3.87, 5.402], [4.366, 4.037, 7.701], [1.264, 2.852, 14.524], [4.326, 9.26, 6.455], [7.028, 4.199, 6.104], [9.58, 4.891, 9.269], [9.968, 7.726, 12.138], [3.38, 8.829, 8.82], [7.637, 2.713, 6.312], [5.523, 8.827, 10.271], [1.404, 0.294, 11.798], [1.472, 2.885, 6.372], [3.815, 5.208, 12.177], [7.513, 8.798, 12.009], [5.953, 8.427, 11.756], [0.607, 7.782, 6.506], [2.267, 5.368, 12.729], [0.201, 0.11, 6.627], [9.062, 9.054, 11.768], [6.08, 4.05, 11.889], [0.375, 1.616, 13.876], [1.386, 9.656, 14.203], [9.324, 7.471, 19.403], [1.792, 2.91, 7.964], [9.182, 0.542, 6.315], [5.273, 5.362, 11.395], [8.539, 2.209, 9.609], [9.522, 5.233, 7.725], [3.529, 1.598, 12.79], [0.177, 3.693, 15.366], [10.381, 8.952, 9.061], [7.81, 1.194, 6.812], [5.103, 0.162, 6.848], [3.623, 8.076, 7.394], [10.159, 1.932, 9.561], [7.77, 1.984, 11.025], [5.194, 0.178, 8.456], [0.514, 9.245, 5.791], [6.644, 5.122, 7.399], [0.252, 3.848, 5.899], [9.777, 5.136, 6.138], [2.737, 1.186, 11.47], [1.307, 5.911, 11.535], [8.309, 4.967, 5.416], [4.304, 0.638, 18.456], [4.365, 9.302, 22.592], [4.366, 6.583, 22.407], [0.868, 7.837, 23.989], [0.867, 6.584, 22.407], [3.992, 7.862, 15.062], [8.812, 7.456, 16.499], [4.363, 2.582, 23.98], [6.12, 10.707, 20.759], [2.613, 1.289, 24.345], [2.94, 2.865, 20.263], [6.114, 10.42, 22.878], [9.615, 5.175, 22.895], [0.862, 4.057, 22.598], [-0.573, 9.39, 19.078], [6.112, 3.729, 24.415], [7.862, 2.582, 23.983], [7.865, 4.06, 22.602], [7.709, 5.094, 18.682], [5.818, 2.092, 17.594], [7.458, 0.877, 18.289], [6.114, 8.984, 24.411], [0.858, 1.334, 22.394], [7.869, 6.588, 22.413], [7.862, 1.335, 22.394], [0.867, 9.304, 22.591], [9.658, 5.347, 20.836], [9.613, 3.729, 24.416], [4.363, 1.331, 22.393], [8.883, 9.316, 17.372], [2.615, 5.172, 22.887], [1.1, 1.853, 20.057], [4.841, 5.786, 18.511], [4.658, 6.672, 20.271], [2.616, 8.986, 24.41], [0.712, 6.511, 20.178], [6.388, 5.134, 17.118], [2.174, 7.291, 15.785], [6.486, 7.692, 20.077], [2.678, 5.787, 20.523], [4.366, 7.836, 23.99], [6.739, 7.197, 16.948], [8.29, 7.704, 14.643], [1.318, 2.883, 18.364], [6.112, 1.287, 24.35], [2.618, 6.54, 24.362], [6.01, 2.575, 19.684], [8.565, 5.466, 16.219], [7.299, 3.148, 16.765], [2.616, 10.42, 22.874], [6.092, 5.304, 20.88], [9.58, 2.416, 19.98], [6.116, 6.541, 24.368], [2.73, 5.656, 16.603], [7.866, 9.307, 22.6], [1.19, 8.39, 19.523], [7.841, 6.222, 20.282], [4.365, 4.056, 22.596], [9.623, 6.541, 24.37], [0.862, 2.582, 23.982], [0.833, 5.491, 18.549], [4.41, 1.496, 20.369], [7.778, 1.46, 20.226], [4.744, 3.685, 17.139], [9.617, 10.422, 22.876], [9.61, 1.287, 24.351], [7.868, 7.839, 23.996], [2.642, 9.65, 18.782], [6.115, 5.174, 22.892], [4.021, 8.414, 19.435], [2.613, 3.73, 24.411], [9.62, 8.985, 24.409], [2.554, 9.041, 16.907], [9.184, 10.36, 20.609], [3.699, 10.316, 14.792], [5.141, 9.061, 12.956], [6.93, 2.242, 13.501], [6.151, 9.184, 18.307], [5.46, 1.402, 15.732], [0.196, 7.198, 15.961], [2.651, 10.776, 20.659], [8.647, 4.082, 12.518], [6.014, 7.532, 14.699], [7.785, 0.712, 15.155], [9.637, 3.816, 17.725], [3.702, 0.248, 10.585], [9.721, 5.567, 14.031], [4.685, 3.337, 14.364], [6.267, 9.498, 15.617], [0.852, 10.823, 18.745], [1.964, 6.38, 13.927], [2.858, 4.465, 18.353], [5.844, 5.369, 15.126]]}, "run_times": ["melt and quench of 2 cells with the learned potential PET-MAD, 64 runs (165 atoms): 2,107 to 7,137 s each on 4 vCPUs (AMD EPYC, Intel Xeon).", "r²SCAN relaxation, 128 runs (165 atoms): 450 to 18,720 s each on 16 vCPUs (AMD EPYC, Intel Xeon).", "HSE06 single point, 4 runs (165 atoms): 809 to 3,202 s each on 16 vCPUs (AMD EPYC, Intel Xeon)."]}